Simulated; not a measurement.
{"formula": "Ag5ScF8", "space_group": "C2", "property": "Seebeck coefficient against doping and temperature", "of": {"carriers": "holes"}, "method": {"name": "Boltzmann equation at a constant relaxation time, on HSE06's bands with spin–orbit coupling, as our own script fitted them to its levels and r²SCAN's", "program": "The DFT code and BoltzTraP2 26.3.1", "known_error": "In our only tests with gaps over 1 eV in r²SCAN, on three oxides and TiCoSb, whose gaps reach 2.2 eV, it fell short of all 14 measured coefficients, typically by a third."}, "notes": ["BoltzTraP2 interpolated the bands from 139 k-points that symmetry leaves distinct, and misses further points near the edges by about 1 meV.", "Each mass is that of one parabolic band with as many holes and the same conductivity or Seebeck coefficient.", "The values without an axis are for grains of all orientations side by side. In so low a symmetry the axes are the conductivity's principal ones, which are found anew at each doping and temperature.", "While one sign of carrier conducts, the coefficient depends on how the relaxation time changes with energy, and not on its length. The second set of values has scattering in proportion to the density of states, which in doped crystals missed measurements by more, nearly always falling short, and sometimes had the wrong sign.", "Doping only moves the Fermi level in the static crystal's bands, which is crude at 10²¹ per cm³. Phonon drag and polarons are left out, and whether the crystal can be so doped or so heated isn't calculated.", "The remaining notes are on the crystal's structure and ground state.", "r²SCAN puts Cu's and Ag's filled d levels too high, so such a compound's gap is typically 1 to 2 eV too narrow, and can close."], "caution": "Some of these results are doubtful; see the notes after them.", "values": {"net_doping_per_cm3": [1e+18, 1e+19, 1e+20, 1e+21], "seebeck_coefficient_microvolt_per_K": {"300 K": [751, 552, 355, 161], "600 K": [814, 616, 418, 220], "900 K": [854, 656, 458, 260]}, "seebeck_coefficient_with_scattering_by_density_of_states_microvolt_per_K": {"300 K": [689, 490, 293, 107], "600 K": [780, 582, 384, 189], "900 K": [827, 629, 431, 234]}, "seebeck_coefficient_by_axis_microvolt_per_K": {"best conducting": {"300 K": [756, 558, 360, 166], "600 K": [812, 614, 415, 216], "900 K": [844, 646, 447, 248]}, "second": {"300 K": [744, 546, 348, 157], "600 K": [810, 612, 414, 216], "900 K": [855, 657, 458, 262]}, "third": {"300 K": [748, 550, 352, 156], "600 K": [829, 631, 433, 238], "900 K": [879, 681, 482, 286]}}, "conductivity_over_relaxation_time_1e18_per_ohm_m_s": {"300 K": [0.0017, 0.017, 0.16, 1.4], "600 K": [0.00085, 0.0085, 0.084, 0.77], "900 K": [0.00057, 0.0057, 0.056, 0.53]}, "conductivity_over_relaxation_time_by_axis_1e18_per_ohm_m_s": {"best conducting": {"300 K": [0.0025, 0.025, 0.25, 2.1], "600 K": [0.0013, 0.013, 0.13, 1.2], "900 K": [0.00083, 0.0083, 0.082, 0.77]}, "second": {"300 K": [0.0017, 0.017, 0.17, 1.4], "600 K": [0.00082, 0.0082, 0.081, 0.73], "900 K": [0.00054, 0.0054, 0.054, 0.5]}, "third": {"300 K": [0.00085, 0.0085, 0.083, 0.68], "600 K": [0.00045, 0.0045, 0.044, 0.4], "900 K": [0.00033, 0.0033, 0.032, 0.31]}}, "fermi_level_below_the_valence_band_top_eV": {"300 K": [-0.17, -0.11, -0.05, 0.01], "600 K": [-0.41, -0.29, -0.17, -0.05], "900 K": [-0.66, -0.48, -0.3, -0.12]}, "conductivity_mass_in_electron_masses": {"300 K": [17, 17, 17, 20], "600 K": [33, 33, 33, 37], "900 K": [50, 50, 50, 53]}, "seebeck_mass_in_electron_masses": {"300 K": [7.3, 7.3, 7.3, 6.8], "600 K": [6.0, 6.0, 6.0, 5.7], "900 K": [5.4, 5.4, 5.4, 5.3]}, "highest_power_factor_over_relaxation_time_1e10_W_per_m_K2_s": {"300 K": 3.7, "600 K": 3.7, "900 K": 3.6}, "doping_at_that_power_factor_per_cm3": {"300 K": 7e+20, "600 K": 1e+21, "900 K": 1e+21}, "seebeck_coefficient_at_that_power_factor_microvolt_per_K": {"300 K": 193, "600 K": 220, "900 K": 260}, "gap_of_these_bands_eV": 2.71}, "structure": {"cell": {"a": 9.285, "b": 7.385, "c": 7.308, "beta": 125.32}, "sites": [["Ag", "2a", 0, 0, 0], ["Ag", "4c", 0.1649, 0.2396, 0.5366], ["Ag", "4c", 0.1527, 0.4824, 0.9844], ["Sc", "2b", 0, 0.7411, 0.5], ["F", "4c", 0.0013, 0.7457, 0.2223], ["F", "4c", 0.0999, 0.1983, 0.8356], ["F", "4c", 0.1863, 0.5468, 0.6514], ["F", "4c", 0.1976, 0.9225, 0.6272]], "relaxed_in": "r²SCAN", "starting_structure": "a calculated one from the Alexandria database"}, "ground_state": {"method": "r²SCAN", "program": "dft", "energy_above_hull_meV_per_atom": 29, "magnetic_order": "none"}, "notes_on_the_results": {"notes": ["The holes are so heavy that they may hop rather than move in bands, which the calculation assumes.", "The bands are r²SCAN's, corrected by a fit to HSE06's own levels at 40 k-points. Near the edges the fit misses a point that is left out of it by about 3 meV, on average.", "The bands have a gap of 2.71 eV, against a gap of 1.29 eV in r²SCAN with spin–orbit coupling.", "Within 0.3 eV of their top, the valence bands have maxima at the zone-boundary point k = (1, 0, 0) (one valley), at the zone-boundary point k = (0, 0, 0.5) (one valley, in one spin–orbit branch, 0.05 eV lower), at Γ (one valley, in one spin–orbit branch, 0.07 eV lower), at the zone-boundary point k = (1, 0, 0) (one valley, 0.11 eV lower) and further off at other points. Here k is in the reciprocal axes of the conventional cell. Valleys with a barrier of under 15 meV between them count as one. Where the coupling parts the spins, a valley that is named for a point may lie beside it.", "The highest power factor is sought among the dopings of 10¹⁷ to 10²¹ per cm³ that give the coefficient the carriers' own sign, and leave the Fermi level within 0.5 eV of the gap. At 600 and 900 K it is still rising at one of those limits.", "The remaining notes are on the crystal's structure and ground state.", "Another structure of this formula, one built by analogy with a form of TlAg₅F₈, in space group I-4, lies 13 meV per atom below the crystal."]}, "run_times": {"this_property": ["r²SCAN+SOC single point with band energies, 4 runs (14 atoms, 45 k-points): from 16 s (bands at 10 k-points) to 38 s (bands at 80 k-points) on 16 vCPUs, summing to 1.8 min.", "Gaussian-process model of a hybrid's correction to the bands, 3 runs: 1 to 3 s each on 4 vCPUs (Intel Xeon), summing to 6 s.", "HSE06+SOC single point with band energies, 3 runs (14 atoms, 3×3×3 k-mesh, light settings): from 2.1 min (bands at 9 k-points) to 3.1 min (bands at 12 k-points) on 16 vCPUs, summing to 7.4 min.", "BoltzTraP2, band interpolation and Boltzmann transport (14 atoms, 34 bands, 139 irreducible k-points): 14 s on 4 vCPUs (Intel Xeon).", "BoltzTraP2, band interpolation and search for valleys (14 atoms, 34 bands, 139 irreducible k-points): 4 s on 4 vCPUs (Intel Xeon).", "Together these used 2.5 vCPU-hours."]}}